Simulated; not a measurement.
{"formula": "SrGeN2", "space_group": "Pbca", "property": "spin–orbit splittings at the band edges", "method": {"name": "r²SCAN with spin–orbit coupling", "program": "dft", "known_error": "In our tests on 11 semiconductors with no atom heavier than tellurium, r²SCAN's split-off energies were typically 5% under the measured ones (in Carrier and Wei, arXiv:cond-mat/0403409), while its gaps are usually too narrow, and its spin splittings have had only one test against measurement (Sakano et al., arXiv:1205.3005)."}, "notes": ["The bands, and so the gap, were made self-consistent with spin–orbit coupling, with no atom moved.", "The crystal has an inversion, which with time reversal keeps every level twofold, so no band's spins are split.", "The remaining notes are on the crystal's structure and ground state.", "The gap in r²SCAN is typically 20 to 30% too narrow, by our tests."], "values": {"r²SCAN_gap_without_the_coupling_eV": 3.18, "r²SCAN_gap_with_the_coupling_eV": 3.18, "valence_top_at": "Γ", "conduction_bottom_at": "Γ", "valence_spin_splitting_meV": 0, "valence_spin_splitting_coefficient_α_eV_Å": 0, "conduction_spin_splitting_meV": 0, "conduction_spin_splitting_coefficient_α_eV_Å": 0}, "structure": {"cell": {"a": 5.371, "b": 10.733, "c": 16.038}, "sites": [["Sr", "8c", 0.1563, 0.2278, 0.1863], ["Sr", "8c", 0.2474, 0.5159, 0.5651], ["Ge", "8c", 0.1853, 0.2325, 0.437], ["Ge", "8c", 0.2383, 0.5144, 0.8118], ["N", "8c", 0.0928, 0.5246, 0.2136], ["N", "8c", 0.1506, 0.7171, 0.0341], ["N", "8c", 0.184, 0.5743, 0.409], ["N", "8c", 0.1978, 0.181, 0.836]], "relaxed_in": "r²SCAN", "starting_structure": "a calculated one from the Materials Project"}, "ground_state": {"method": "r²SCAN", "program": "dft", "energy_above_hull_meV_per_atom": 33, "magnetic_order": "none"}, "notes_on_the_results": {"notes": ["Without the coupling, neither edge is a threefold level that lies clear of the other bands, so no split-off energy is given.", "The remaining notes are on the crystal's structure and ground state.", "The crystal lies 33 meV per atom above another structure of this formula, one from Alexandria in space group C2/c."]}, "run_times": {"this_property": ["r²SCAN+SOC single point with band energies (64 atoms, 12 k-points, with a search for the band edges over many further k-points): 2.6 min on 16 vCPUs (Intel Xeon)."]}}